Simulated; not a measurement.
{"material": "PtTe₂ on 4H-SiC(0001)", "family": "contacts to silicon carbide", "design": {"semiconductor": "4H-SiC", "face": "(0001)", "contact": "PtTe2"}, "name": "PtTe₂ on 4H-SiC(0001)", "semiconductor": "4H-SiC", "semiconductor_face": "(0001)", "contact": "PtTe2", "contact_structure": "relaxed from COD 1537197", "contact_space_group": "P-3m1", "spin": "none, so any magnetic order is left out", "terminating_element": null, "segregated_element": null, "method": "Periodic cells of alternating semiconductor and contact, each with two interfaces and its own orientation of the contact, which takes the strain. The learned potential PET-MAD chose each cell's endings and arrangement. Our DFT code then relaxed all but the semiconductor's middle in r²SCAN (PAW, 480 eV). A barrier joins r²SCAN's Fermi level to the bulk's HSE06 band edges through the electrostatic potential in that middle, with spin–orbit coupling in the valence edge. It is the named face's, and the interface energy is the mean of that face's and the opposite one's. The interface energy is against the bulk semiconductor and the strained contact, whose strain energy is the learned potential's, at the chemical potentials given, which are in the middle of any range that is left free, and against the pure element for any added atoms. That with no reservoir has each cell at the potentials that favour it least, of those that the two crystals allow. A relaxation has settled once its forces are under 0.12 eV/Å and the next step promises under 0.03 eV, or once they are under 0.35 eV/Å and two steps have gained under 0.03 eV.", "check_against_measurements": {"summary": "This method failed its comparison with measurements on such contacts. Against 8 published barriers of cleanly laid or reacted contacts on bare 6H-SiC, it was 0.39 eV off (root mean square), and 0.18 eV too high on average. Seven more, on oxygen-covered 3C-SiC, were 0.71 eV too low. Over all 15, the difference between two contacts was 0.51 eV off, which is worse than the 0.41 eV of predicting none, and had the right sign in only 12 of 23 pairs that differ by 0.2 eV or more. Most compounds, and interface energies, are unchecked. The calculated gaps are 0.11 to 0.14 eV under the measured ones in Hara's thesis (Kyoto University). So these values are this method's, and aren't known to be a real contact's.", "properties": {}}, "notes": ["with one cell, the barrier is that of the arrangement found, and another search could give a different one", "on this polar face the barrier is rough, as the potential's slope in the semiconductor's middle is followed in a straight line to the face", "every interface is clean and at 0 K; the search lets the outer 3 to 4 Å of each crystal mix, which for a reactive metal can take up most or all of the contact, as that may be only 11 Å thick", "the search is short and can miss the lowest arrangement, and the barriers have no image lowering or band bending", "the k-mesh is shifted to leave out the zone's centre, so states at a band's very edge aren't sampled; a negative barrier means that the Fermi level lies in the band, and its size is rough", "VASP supplied the band edges' small steps from the k-mesh to the true extrema, and the spin–orbit shift", "the search could add or remove outer atoms, so the element that meets the contact needn't be the one that usually ends this face"], "electron_barrier_eV": 0.99, "hole_barrier_eV": 2.15, "hse06_band_gap_eV": 3.14, "interface_energy_J_per_m2": 0.88, "interface_energy_with_no_reservoir_J_per_m2": 1.5, "values_are": "means over the cells", "cells_without_a_result": 0, "barrier_standard_error_eV": 0.27, "barrier_standard_error_is": "from the 0.27 eV by which such a contact's cells usually scatter", "chemical_potentials_against_the_elements_eV": {"Si": -0.36, "C": -0.36, "Pt": -0.64, "Te": -0.32}, "cells": [{"contact_face": "(0001)", "contact_strains_percent": [0.5, 0.5], "area_angstrom2": 57.4, "formula": "C63Pt11Si70Te16", "electron_barrier_eV": 0.99, "hole_barrier_eV": 2.15, "interface_energy_J_per_m2": 0.88, "rough_electron_barrier_at_the_opposite_face_eV": 1.59, "k_mesh": [4, 4, 1], "largest_force_eV_per_angstrom": 0.111, "relaxation_settled": true, "thickest_mixed_layer_angstrom": 0.0, "contact_atoms": 27, "contact_atoms_over_3.6_angstrom_from_the_semiconductors": 12, "structure_from_the_learned_potential": {"lattice_angstrom": [[-1.538, 7.991, 0.0], [-6.152, -5.327, 0.0], [2.632, 0.919, 36.515]], "species": ["Te", "Te", "Te", "Te", "Pt", "Pt", "Pt", "Pt", "Si", "Si", "Si", "Si", "Si", "Si", "Si", "C", "C", "C", "C", "C", "C", "C", "Si", "Si", "Si", "Si", "Si", "Si", "Si", "C", "C", "C", "C", "C", "C", "C", "Si", "Si", "Si", "Si", "Si", "Si", "Si", "C", "C", "C", "C", "C", "C", "C", "Si", "Si", "Si", "Si", "Si", "Si", "Si", "C", "C", "C", "C", "C", "C", "C", "Si", "Si", "Si", "Si", "Si", "Si", "Si", "C", "C", "C", "C", "C", "C", "C", "Si", "Si", "Si", "Si", "Si", "Si", "Si", "C", "C", "C", "C", "C", "C", "C", "Si", "Si", "Si", "Si", "Si", "Si", "Si", "C", "C", "C", "C", "C", "C", "C", "Si", "Si", "Si", "Si", "Si", "Si", "Si", "C", "C", "C", "C", "C", "C", "C", "Si", "Si", "Si", "Si", "Si", "Si", "Si", "C", "C", "C", "C", "C", "C", "C", "Si", "Si", "Si", "Si", "Si", "Si", "Si", "Pt", "Pt", "Pt", "Te", "Te", "Te", "Te", "Te", "Te", "Te", "Te", "Pt", "Pt", "Pt", "Pt", "Te", "Te", "Te", "Te"], "cartesian_positions_angstrom": [[-2.573, 2.361, -15.253], [-5.383, -0.751, -15.253], [-2.829, 6.375, -15.25], [-6.161, 3.568, -15.028], [-1.541, 4.437, -13.711], [-1.116, 0.669, -13.693], [-4.637, 1.36, -13.694], [-3.482, -2.034, -13.691], [-3.076, -0.002, -12.502], [-0.992, 2.616, -12.339], [-3.393, 4.87, -12.339], [-6.392, 0.495, -12.338], [-4.82, -2.97, -12.094], [-7.323, 2.64, -12.098], [-4.783, 2.988, -12.098], [-3.078, -0.002, -10.553], [-1.505, 2.646, -10.467], [-6.158, 0.036, -10.467], [-3.109, 5.301, -10.468], [-6.149, -5.315, -10.273], [-4.605, -2.676, -10.272], [-4.629, 2.657, -10.274], [-1.539, 4.438, -9.848], [-1.559, -0.905, -9.839], [-4.617, -0.865, -9.837], [-3.055, 1.763, -9.837], [-6.16, -3.549, -9.683], [-4.608, 4.44, -9.684], [-6.154, 1.766, -9.683], [-1.539, 4.437, -7.93], [-1.558, -0.899, -7.918], [-4.612, -0.868, -7.917], [-3.059, 1.762, -7.917], [-6.158, -3.547, -7.823], [-4.607, 4.438, -7.824], [-6.156, 1.767, -7.823], [-1.556, 6.205, -7.255], [-3.06, 3.539, -7.254], [-6.15, -1.758, -7.255], [-3.084, -1.768, -7.245], [-4.601, 0.888, -7.245], [-1.543, 0.874, -7.245], [-6.152, 3.55, -7.208], [-1.54, 0.881, -5.351], [-3.067, 3.545, -5.357], [-6.15, -1.766, -5.357], [-1.547, 6.211, -5.357], [-3.08, -1.772, -5.351], [-4.607, 0.888, -5.351], [-6.152, 3.551, -5.33], [-6.154, -3.548, -4.726], [-1.538, 4.439, -4.724], [-4.614, -0.885, -4.722], [-6.154, 1.771, -4.726], [-1.541, -0.89, -4.722], [-3.073, 1.773, -4.722], [-4.609, 4.439, -4.726], [-6.152, -3.552, -2.836], [-1.538, 4.44, -2.836], [-4.614, -0.888, -2.836], [-6.152, 1.776, -2.836], [-1.538, -0.888, -2.836], [-3.076, 1.776, -2.836], [-4.614, 4.44, -2.836], [-4.614, -2.664, -2.205], [-6.152, 0.0, -2.205], [-3.076, 0.0, -2.205], [-4.614, 2.664, -2.205], [0.0, 0.0, -2.205], [-1.538, 2.664, -2.205], [-3.076, 5.327, -2.205], [-4.614, -2.664, -0.312], [-6.152, 0.0, -0.312], [-3.076, 0.0, -0.312], [-4.614, 2.664, -0.312], [0.0, 0.0, -0.312], [-1.538, 2.664, -0.312], [-3.076, 5.327, -0.312], [-6.152, -3.552, 0.312], [-1.538, 4.44, 0.312], [-4.614, -0.888, 0.312], [-6.152, 1.776, 0.312], [-1.538, -0.888, 0.312], [-3.076, 1.776, 0.312], [-4.614, 4.44, 0.312], [-6.152, -3.552, 2.199], [-1.538, 4.44, 2.199], [-4.614, -0.888, 2.199], [-6.152, 1.776, 2.199], [-1.538, -0.888, 2.199], [-3.076, 1.776, 2.199], [-4.614, 4.44, 2.199], [-1.538, 0.888, 2.83], [-3.076, 3.552, 2.83], [-6.152, -1.776, 2.83], [-1.538, 6.215, 2.83], [-3.076, -1.776, 2.83], [-4.614, 0.888, 2.83], [-6.152, 3.552, 2.83], [-1.538, 0.891, 4.731], [-3.074, 3.554, 4.732], [-6.15, -1.774, 4.732], [-1.537, 6.215, 4.73], [-3.076, -1.775, 4.728], [-4.612, 0.888, 4.731], [-6.152, 3.553, 4.731], [-6.152, -3.549, 5.348], [-1.535, 4.44, 5.349], [-4.611, -0.889, 5.348], [-6.15, 1.775, 5.342], [-1.539, -0.887, 5.339], [-3.076, 1.779, 5.348], [-4.614, 4.441, 5.344], [-1.54, -0.886, 7.234], [-6.15, 1.773, 7.237], [-4.612, 4.443, 7.241], [-3.081, 1.783, 7.252], [-6.154, -3.55, 7.252], [-4.606, -0.892, 7.252], [-1.532, 4.441, 7.255], [-7.688, 2.656, 7.849], [-3.07, 0.005, 7.857], [-3.077, 5.332, 7.856], [-6.138, 0.005, 7.864], [-1.543, 2.664, 7.866], [-4.626, 2.674, 7.869], [-4.607, -2.672, 7.869], [-1.537, 7.981, 9.739], [-3.062, 5.337, 9.757], [-4.648, 2.683, 9.771], [-3.07, 0.013, 9.78], [-6.12, 0.002, 9.786], [-4.604, -2.684, 9.795], [-1.557, 2.659, 9.812], [-1.516, 4.454, 10.34], [-6.155, -3.579, 10.349], [-4.586, -0.909, 10.356], [-3.137, 1.791, 10.374], [-1.522, -0.878, 10.388], [-4.577, 4.446, 10.463], [-6.171, 1.783, 10.456], [-1.492, -0.846, 12.683], [-4.076, 4.625, 12.764], [-6.434, 1.748, 12.804], [-6.297, -3.939, 12.889], [-1.362, 4.629, 12.887], [-4.109, -1.235, 12.9], [-3.815, 2.036, 12.913], [-6.587, 1.77, 15.796], [-3.594, 4.503, 15.804], [-5.819, -2.177, 15.941], [-2.71, 0.459, 15.895], [-2.76, 6.681, 17.211], [-5.843, 4.012, 17.203], [-1.975, 2.695, 17.201], [-5.038, 0.018, 17.23], [-0.448, 0.906, 18.59], [-3.518, -1.775, 18.597], [-1.22, 4.918, 18.589], [-4.267, 2.256, 18.585]]}, "structure_relaxed_in_r2scan": {"lattice_angstrom": [[-1.538, 7.991, 0.0], [-6.152, -5.327, 0.0], [2.596, 0.866, 36.449]], "species": ["Te", "Te", "Te", "Te", "Pt", "Pt", "Pt", "Pt", "Si", "Si", "Si", "Si", "Si", "Si", "Si", "C", "C", "C", "C", "C", "C", "C", "Si", "Si", "Si", "Si", "Si", "Si", "Si", "C", "C", "C", "C", "C", "C", "C", "Si", "Si", "Si", "Si", "Si", "Si", "Si", "C", "C", "C", "C", "C", "C", "C", "Si", "Si", "Si", "Si", "Si", "Si", "Si", "C", "C", "C", "C", "C", "C", "C", "Si", "Si", "Si", "Si", "Si", "Si", "Si", "C", "C", "C", "C", "C", "C", "C", "Si", "Si", "Si", "Si", "Si", "Si", "Si", "C", "C", "C", "C", "C", "C", "C", "Si", "Si", "Si", "Si", "Si", "Si", "Si", "C", "C", "C", "C", "C", "C", "C", "Si", "Si", "Si", "Si", "Si", "Si", "Si", "C", "C", "C", "C", "C", "C", "C", "Si", "Si", "Si", "Si", "Si", "Si", "Si", "C", "C", "C", "C", "C", "C", "C", "Si", "Si", "Si", "Si", "Si", "Si", "Si", "Pt", "Pt", "Pt", "Te", "Te", "Te", "Te", "Te", "Te", "Te", "Te", "Pt", "Pt", "Pt", "Pt", "Te", "Te", "Te", "Te"], "cartesian_positions_angstrom": [[-2.562, 2.369, -15.259], [-5.386, -0.737, -15.274], [-2.828, 6.384, -15.277], [-6.068, 3.578, -15.064], [-1.537, 4.442, -13.713], [-1.191, 0.666, -13.675], [-4.596, 1.315, -13.68], [-3.446, -2.002, -13.68], [-3.086, -0.018, -12.445], [-0.992, 2.614, -12.335], [-3.39, 4.864, -12.334], [-6.382, 0.501, -12.338], [-4.813, -2.946, -12.107], [-7.355, 2.636, -12.11], [-4.761, 2.969, -12.107], [-3.08, -0.003, -10.518], [-1.504, 2.649, -10.46], [-6.162, 0.038, -10.461], [-3.109, 5.298, -10.46], [-6.147, -5.312, -10.278], [-4.608, -2.682, -10.278], [-4.639, 2.659, -10.278], [-1.54, 4.438, -9.847], [-1.556, -0.905, -9.832], [-4.623, -0.87, -9.831], [-3.06, 1.768, -9.833], [-6.162, -3.547, -9.686], [-4.609, 4.439, -9.686], [-6.159, 1.765, -9.685], [-1.54, 4.438, -7.921], [-1.555, -0.896, -7.908], [-4.614, -0.873, -7.908], [-3.064, 1.765, -7.909], [-6.16, -3.547, -7.823], [-4.608, 4.439, -7.823], [-6.158, 1.766, -7.822], [-1.556, 6.206, -7.256], [-3.063, 3.54, -7.257], [-6.153, -1.76, -7.257], [-3.083, -1.767, -7.248], [-4.605, 0.887, -7.249], [-1.546, 0.877, -7.248], [-6.154, 3.55, -7.218], [-1.542, 0.882, -5.347], [-3.069, 3.545, -5.352], [-6.152, -1.766, -5.352], [-1.549, 6.21, -5.352], [-3.081, -1.772, -5.348], [-4.609, 0.887, -5.348], [-6.153, 3.551, -5.332], [-6.155, -3.549, -4.731], [-1.539, 4.439, -4.728], [-4.614, -0.886, -4.727], [-6.154, 1.772, -4.731], [-1.542, -0.89, -4.727], [-3.075, 1.773, -4.727], [-4.611, 4.439, -4.731], [-6.152, -3.552, -2.836], [-1.538, 4.44, -2.836], [-4.614, -0.888, -2.836], [-6.152, 1.776, -2.836], [-1.538, -0.888, -2.836], [-3.076, 1.776, -2.836], [-4.614, 4.44, -2.836], [-4.614, -2.664, -2.205], [-6.152, 0.0, -2.205], [-3.076, 0.0, -2.205], [-4.614, 2.664, -2.205], [0.0, 0.0, -2.205], [-1.538, 2.664, -2.205], [-3.076, 5.327, -2.205], [-4.614, -2.664, -0.312], [-6.152, 0.0, -0.312], [-3.076, 0.0, -0.312], [-4.614, 2.664, -0.312], [0.0, 0.0, -0.312], [-1.538, 2.664, -0.312], [-3.076, 5.327, -0.312], [-6.152, -3.552, 0.312], [-1.538, 4.44, 0.312], [-4.614, -0.888, 0.312], [-6.152, 1.776, 0.312], [-1.538, -0.888, 0.312], [-3.076, 1.776, 0.312], [-4.614, 4.44, 0.312], [-6.152, -3.552, 2.199], [-1.538, 4.44, 2.199], [-4.614, -0.888, 2.199], [-6.152, 1.776, 2.199], [-1.538, -0.888, 2.199], [-3.076, 1.776, 2.199], [-4.614, 4.44, 2.199], [-1.538, 0.888, 2.83], [-3.076, 3.552, 2.83], [-6.152, -1.776, 2.83], [-1.538, 6.215, 2.83], [-3.076, -1.776, 2.83], [-4.614, 0.888, 2.83], [-6.152, 3.552, 2.83], [-1.537, 0.892, 4.726], [-3.075, 3.555, 4.727], [-6.149, -1.772, 4.726], [-1.537, 6.217, 4.724], [-3.075, -1.773, 4.723], [-4.612, 0.889, 4.726], [-6.152, 3.554, 4.727], [-6.152, -3.546, 5.352], [-1.534, 4.442, 5.352], [-4.611, -0.887, 5.353], [-6.15, 1.777, 5.346], [-1.538, -0.885, 5.346], [-3.075, 1.781, 5.351], [-4.613, 4.444, 5.348], [-1.538, -0.882, 7.231], [-6.15, 1.778, 7.229], [-4.611, 4.447, 7.234], [-3.081, 1.786, 7.243], [-6.152, -3.544, 7.246], [-4.606, -0.887, 7.248], [-1.53, 4.447, 7.247], [-7.686, 2.661, 7.858], [-3.069, 0.01, 7.869], [-3.074, 5.336, 7.869], [-6.137, 0.011, 7.879], [-1.545, 2.67, 7.876], [-4.628, 2.678, 7.876], [-4.605, -2.669, 7.882], [-1.536, 7.986, 9.733], [-3.063, 5.347, 9.758], [-4.644, 2.687, 9.758], [-3.067, 0.012, 9.773], [-6.119, 0.01, 9.79], [-4.601, -2.684, 9.793], [-1.556, 2.673, 9.804], [-1.52, 4.471, 10.36], [-6.16, -3.577, 10.355], [-4.583, -0.909, 10.372], [-3.134, 1.792, 10.368], [-1.522, -0.868, 10.41], [-4.571, 4.441, 10.48], [-6.167, 1.794, 10.474], [-1.466, -0.889, 12.698], [-4.128, 4.593, 12.782], [-6.386, 1.797, 12.817], [-6.391, -3.924, 12.86], [-1.368, 4.704, 12.896], [-4.12, -1.262, 12.894], [-3.767, 2.029, 12.883], [-6.566, 1.761, 15.78], [-3.606, 4.446, 15.82], [-5.828, -2.213, 15.933], [-2.698, 0.414, 15.866], [-2.747, 6.648, 17.186], [-5.85, 3.986, 17.216], [-1.982, 2.658, 17.202], [-5.035, -0.002, 17.211], [-0.46, 0.866, 18.567], [-3.509, -1.785, 18.568], [-1.217, 4.891, 18.559], [-4.281, 2.225, 18.571]]}}], "notes_on_the_results": {"notes": ["the search could add or remove atoms at the chemical potentials given, as if from a reservoir, and the interface energy includes what that gained; had the two crystals been their only source, with pure elements left over, the same cells would give 1.50 J/m², or less if those elements reacted in turn"]}, "run_times": ["structure search with the learned potential PET-MAD (160 atoms): 817 s on 16 vCPUs (AMD EPYC).", "r²SCAN relaxation in our DFT code (160 atoms): 142 s on 16 vCPUs (AMD EPYC).", "r²SCAN single point in our DFT code (160 atoms): 455 s on 16 vCPUs (AMD EPYC)."]}